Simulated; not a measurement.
{"formula": "YTa2Fe9", "space_group": "R-3m", "property": "magnetocrystalline anisotropy and orbital moments", "method": {"name": "r²SCAN with spin–orbit coupling, in the projected form, by second variation, summed by tetrahedra, without the spins' canting", "program": "dft", "known_error": "On 20 ferromagnetic metals in our tests, given their measured structures and orders, it had the measured easy direction for 16 and the anisotropy constant within a factor of two for 10, but another order can reverse its sign. r²SCAN has no unique form for spins that can tilt. On 60 random magnets with small cells, in the DFT code but with smearing, older PAW data and coarser k-meshes, the spin–orbit part in its multicollinear form, which we trust less, differed from the projected form's by a median of 21%, and had the other sign for 6."}, "notes": ["The anisotropy field is 2K/M, the magnetic hardness is √(K/μ₀M²), and the bound on the energy product is for a coercivity as large as that field.", "With so heavy an element, second variation can be a third off a self-consistent result.", "The anisotropy is for 0 K, and includes the dipolar energy. We haven't tested the orbital moments against measurements.", "An element's sites are numbered as they come in the structure.", "The remaining notes are on the crystal's structure and ground state.", "r²SCAN puts the magnetic metals Cr, Fe and Co too low in energy beside many of their compounds, so one that has been made can seem unstable, most of all where that element is among its competing phases.", "r²SCAN can give a metal moments that are too large, or that the real one lacks, and can choose the wrong order."], "values": {"anisotropy_constant_MJ_per_m3": 4.13, "anisotropy_energy_meV_per_magnetic_atom": 0.48, "easy_axis": "c", "direction_is_clear_of_the_k_point_error": true, "anisotropy_field_T": 8.0, "magnetic_hardness_parameter": 1.77, "bound_on_the_energy_product_kJ_per_m3": 331, "spin_magnetisation_T": 1.29, "orbital_moments_μB": {"spins along c": {"Y": -0.001, "Ta": -0.045, "Fe1": 0.075, "Fe2": 0.044, "Fe3": 0.052}, "spins along a": {"Y": -0.006, "Ta": -0.04, "Fe1": 0.044, "Fe2": 0.048, "Fe3": 0.055}}}, "structure": {"cell": {"a": 4.933, "c": 23.681}, "sites": [["Y", "3a", 0, 0, 0], ["Ta", "6c", 0, 0, 0.1445], ["Fe", "3b", 0, 0, 0.5], ["Fe", "6c", 0, 0, 0.3333], ["Fe", "18h", 0.1652, 0.8348, 0.2473]], "relaxed_in": "r²SCAN", "starting_structure": "a calculated one from the Alexandria database"}, "ground_state": {"method": "r²SCAN", "program": "dft", "energy_above_hull_meV_per_atom": 7, "magnetic_order": "ferrimagnetic"}, "notes_on_the_results": {"notes": ["Spin–orbit coupling is added to the collinear state by second variation. In r²SCAN the spin moments within atomic spheres are Y −0.28, Ta −0.69, Fe1 2.29, Fe2 2.70, Fe3 2.45 μB. The magnetic atoms are taken to be those of Fe1, Fe2 and Fe3.", "The easy axis is c. Spins at right angles to it, along a, cost 0.48 meV per magnetic atom more, so K = 4.13 MJ/m³, to within about 0.05 from the k-points and how they are summed.", "In meV per magnetic atom, the energy along a less that along c is made of +0.46 from spin–orbit coupling in second variation with smearing, +0.00 from removing the smearing and +0.02 from the dipolar fields between the atoms (without a sample's shape). Half the change in each element's spin–orbit energy is Y −0.01, Ta +0.49, Fe −0.01. That splits what two elements cause together equally between them, and would add up to the first part if second order were exact.", "Orbital moments are means over a site's atoms, projected on orthogonalised (Löwdin) atomic orbitals, in second variation, and positive where parallel to the atom's spin.", "The dipolar part is summed over the spin density of the run without spin–orbit coupling. It leaves out each atom's field on itself, taking an atom to be all the points that lie nearest to it.", "In its projected form, r²SCAN sees the spin density only along the direction that is being tested, so a tilt of the spins away from that direction has no exchange field. Symmetry lets the spins cant when they lie along some of these directions. The projected form leaves out the energy of that canting, which can exceed the whole anisotropy, and reverse its sign.", "The finest k-mesh has 2,048 points. The directions' energies are summed on it by tetrahedra, which have no smearing but converge more slowly with the k-mesh. The density, the spin and orbital moments and the elements' shares have a Gaussian smearing of 0.1 eV. The PAW data and the cutoff, of 561 eV, are the defaults of the DFT code."]}, "run_times": {"this_property": ["r²SCAN single point (12 atoms, 256 k-points, spin-polarised): 38 s on 4 vCPUs (Intel Xeon).", "NumPy and SciPy, dipolar sum over the spin density: 11 s on 4 vCPUs (Intel Xeon).", "r²SCAN single point with force-theorem magnetic anisotropy, continued from the converged state (12 atoms, 256 k-points, 2,048-point k-mesh for the non-self-consistent bands, spin-polarised): 7.7 min on 4 vCPUs (Intel Xeon).", "Together these used 34 vCPU-minutes."]}}